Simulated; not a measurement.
{"formula": "V4AlSiC2", "space_group": "P-6m2", "property": "relaxed structure and formation energy", "method": {"name": "r²SCAN", "program": "dft", "known_error": "On alloys and other crystals with few anions or none in our tests, it missed measured formation enthalpies by 0.05 eV per atom and volumes by 1.5% on average. Its competing phases and elements may have used one too. Put on one zero, their energies agreed within 0.13 meV per atom in nine of ten, but about one magnetic run in fifty ended in another state."}, "notes": ["A learned potential took the relaxation's first steps, and DFT finished it. No distortion of lower symmetry was looked for, except any that an order of spins or orbitals brings, so the crystal may be unstable against one.", "The hull is built from a list of measured and predicted phases of these elements, in the same method. Most of those were relaxed by a learned potential and then loosely by DFT, which in a few left the potential's cell as it was.", "In our tests the cohesive energies of 22 transition metals missed by 0.4 eV per atom on average, and a compound carries its elements' errors in proportion.", "The states at the Fermi level are averaged over about 0.1 eV.", "A label such as V1 counts that element's sites, in the structure's order.", "Our list of phases has no other structure of this formula, so none was compared."], "values": {"formation_energy_eV_per_atom": -0.588, "energy_above_hull_meV_per_atom": 28, "cohesive_energy_eV_per_atom": 5.86, "band_gap_eV": 0.0, "states_at_fermi_level_per_eV_per_atom": 0.45, "unenhanced_sommerfeld_coefficient_mJ_per_K2_per_mol_of_atoms": 1.06, "density_g_per_cm3": 5.1, "volume_Å3_per_atom": 11.51, "magnetic_order": "none", "dimensions_of_bonding": 3, "is_polar": false, "nearest_neighbours_Å": {"V–C": 2.01, "V–Si": 2.54, "V–Al": 2.72}, "neighbours": {"V1": "3 C at 2.03 Å, 3 Si at 2.54 Å and 9 V (3 at 2.79 and 6 at 2.91 Å)", "V2": "3 C at 2.01 Å, 3 Al at 2.72 Å and 9 V (3 at 2.79 and 6 at 2.91 Å)", "Al": "6 V at 2.72 Å and 6 Al at 2.91 Å [anticuboctahedron]", "Si": "6 V at 2.54 Å and 6 Si at 2.91 Å [distorted anticuboctahedron]", "C": "6 V (3 at 2.01 and 3 at 2.03 Å) [CV₆ octahedron]"}, "lowest_mixture_of_other_formulas": [{"formula": "V12Al3C8", "space_group": "P6_3/mcm", "share_of_atoms": 0.556, "formation_energy_eV_per_atom": -0.636, "structure_is_from": "the Materials Project"}, {"formula": "V10Si6C", "space_group": "P-31m", "share_of_atoms": 0.354, "formation_energy_eV_per_atom": -0.683, "structure_is_by_analogy": true}, {"formula": "Al4C3", "space_group": "R-3m", "share_of_atoms": 0.084, "formation_energy_eV_per_atom": -0.22, "structure_is_from": "the Materials Project"}, {"formula": "VAl3", "space_group": "I4/mmm", "share_of_atoms": 0.006, "formation_energy_eV_per_atom": -0.336, "structure_is_from": "the Materials Project"}], "energy_above_that_mixture_meV_per_atom": 28}, "structure": {"cell": {"a": 2.914, "c": 12.525}, "sites": [["V", "2g", 0, 0, 0.3482], ["V", "2h", "1/3", "2/3", 0.1707], ["Al", "1a", 0, 0, 0], ["Si", "1d", "1/3", "2/3", 0.5], ["C", "2i", "2/3", "1/3", 0.258]], "relaxed_in": "r²SCAN", "before_relaxation": {"source": "a calculated one, made by putting other elements into a structure from the Materials Project or the Crystallography Open Database and relaxing it with the learned potential PET-OMat", "space_group": "P-6m2", "cell": {"a": 2.922, "c": 12.635}, "sites": [["V", "2g", 0, 0, 0.3485], ["V", "2h", "1/3", "2/3", 0.1712], ["Al", "1a", 0, 0, 0], ["Si", "1d", "1/3", "2/3", 0.5], ["C", "2i", "2/3", "1/3", 0.2586]]}}, "notes_on_the_results": {"notes": ["Through its 3 C, each V shares edges with 3 V, and corners with 9 V (V–C–V 92 to 179°). That count leaves out Al and Si.", "The formation energy is relative to bcc V, fcc Al, diamond Si and graphite.", "No lower state came from starting with parallel or opposed spins."]}, "run_times": {"relaxation_and_ground_state": ["The learned potential PET-OMat, first guess at the structure, which DFT may not use (8 atoms): 8 s on 4 vCPUs (Intel Xeon).", "r²SCAN single point, 10 runs (8 atoms): from 10 s (128 k-points, spin-polarised) to 26 s (1,156 k-points) on 4 vCPUs, summing to 2.6 min.", "r²SCAN single point, 2 runs (16 atoms, spin-polarised, light settings): 12 s (216 k-points) and 13 s (288 k-points) on 16 vCPUs (AMD EPYC).", "r²SCAN relaxation (8 atoms, 507 k-points, 6 steps): 22 s on 4 vCPUs (AMD EPYC).", "r²SCAN relaxation (8 atoms, 1,156 k-points, 4 steps): 11 s on 16 vCPUs (AMD EPYC).", "r²SCAN single point with band energies (8 atoms, 784 k-points, bands at 216 k-points): 26 s on 4 vCPUs (AMD EPYC).", "Together these used 24 vCPU-minutes."]}}